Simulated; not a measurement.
{"formula": "AsO2", "space_group": "P2_1/m", "property": "band gap", "method": {"name": "HSE06, without phonons or spin–orbit coupling, but for the values that name the coupling", "program": "dft"}, "notes": ["HSE06's band edges were sought on its k-mesh, at points where the ground state's bands lie at or near their edges, and where its own levels pointed to a narrower gap. So a place that symmetry doesn't fix is usually taken from those bands, and is only rough.", "Coordinates of k are in the reciprocal axes of the conventional cell."], "structure": {"cell": {"a": 4.611, "b": 6.761, "c": 5.31, "beta": 91.56}, "sites": [["As", "2e", 0.208, 0.25, 0.21], ["As", "2e", 0.7121, 0.25, 0.6156], ["O", "2e", 0.3454, 0.25, 0.5373], ["O", "2e", 0.8387, 0.25, 0.3121], ["O", "4f", 0.2058, 0.5519, 0.2124]], "relaxed_in": "r²SCAN+rVV10", "starting_structure": "a calculated one from the Alexandria database"}, "values": {"band_gap_eV": 4.96, "gap_type": "indirect", "valence_top_at": "near k = (0.03, 0.47, −0.5)", "conduction_bottom_at": "near k = (0.31, 0.5, −0.05)", "least_direct_gap_eV": 5.12, "least_direct_gap_at": "near k = (0.03, 0.47, −0.5)", "band_gap_with_spin_orbit_eV": 4.94}, "ground_state": {"method": "r²SCAN+rVV10", "program": "dft", "energy_above_hull_meV_per_atom": 33, "band_gap_eV": 4.02, "magnetic_order": "none"}, "notes_on_the_results": {"notes": ["The gap with spin–orbit coupling is HSE06's, less the 0.02 eV that the coupling takes from the gap in r²SCAN on this structure.", "The remaining notes are on the crystal's structure and ground state.", "The crystal lies 33 meV per atom above another structure of this formula, a measured one (COD 9007637) in space group Pnma."], "on_the_method": {"known_error": "In our tests on crystals other than halides to which it gave 4 to 6 eV, HSE06 missed 14 measured band gaps by 0.4 eV on average, nearly always too narrow, and 28 edges of absorption by as much, either way."}}, "run_times": {"this_property": ["HSE06 single point with band energies (12 atoms, 36 k-points, bands at 7 k-points): 23 s on 16 vCPUs (AMD EPYC).", "r²SCAN single point, 2 runs (12 atoms): 8 s (60 k-points) and 17 s (224 k-points) on 4 vCPUs (AMD EPYC).", "r²SCAN single point with band energies (12 atoms, 60 k-points, bands at 130 k-points): 8 s on 16 vCPUs (AMD EPYC).", "r²SCAN single point with band energies, 2 runs (12 atoms, 60 k-points): 10 s (bands at 17 k-points) and 13 s (bands at 8 k-points) on 4 vCPUs (AMD EPYC).", "r²SCAN+SOC single point with band energies (12 atoms, 60 k-points, with a search for the band edges over many further k-points): 10 s on 16 vCPUs (AMD EPYC).", "Together these used 14 vCPU-minutes.", "Of these, the runs added for a study of the band edges with spin–orbit coupling (methods run: r²SCAN, r²SCAN+SOC) used 8.0 vCPU-minutes.", "A calculation may also rest on runs that weren't added for it."]}}